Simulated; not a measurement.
{"formula": "Pd3InSn2", "space_group": "Cmcm", "property": "orbital make-up of the electronic states", "method": {"name": "r²SCAN, with Löwdin's projections of the states", "program": "our DFT code", "known_error": "In our tests on 61 crystals, our DFT code and VASP agreed within 0.05 eV on a centre and 1 point on a share nine times in ten, but another choice of orbitals often changes a share by 10 to 60% of itself, and typically moves a centre by 0.1 eV, or by 0.3 for an early metal's d and 0.7 for a metal's p."}, "notes": ["Our DFT code projects the states on free atoms' orbitals, made orthogonal by Löwdin's method, and our own script averages over energy, so counts and shares are approximate.", "A shell's centre is the mean energy of the middle 80% of its filled states, over all its element's atoms, and its marks are the means around their 10% and 90% points. Its count includes its share of the bonds, so a formally empty shell has one too.", "Energies are from the Fermi level, and states are counted down to −12 eV, or −17 for In 5s, In 5p, Sn 5s and Sn 5p. A shell may have gaps between its marks, so its centre is a mean and needn't be a level. Weight in a distant band can pull a mark far out, and the centre too.", "Densities of states are of both spins, and are converged to about 5%, except beside narrow peaks and in dips. Those at the Fermi level are averaged over about 0.1 eV, so beside a steep edge they take in its tail.", "The rest of the states lies in shells that aren't named, such as most elements' outer s, or in no orbital, as between the atoms. Most metals' empty p shells aren't projected on, so their neighbours' counts and shares take in part of that weight.", "These states are calculated without spin–orbit coupling, which would split In 5p and Sn 5p."], "structure": {"cell": {"a": 12.248, "b": 7.084, "c": 5.571}, "sites": [["Pd", "4a", 0, 0, 0], ["Pd", "8e", 0.3298, 0, 0], ["In", "4c", 0, 0.3379, 0.25], ["Sn", "8g", 0.1647, 0.8307, 0.25]], "relaxed_in": "r²SCAN", "starting_structure": "a calculated one from the Alexandria database"}, "values": {"filled_shells": {"Pd 4d": {"electrons_per_atom": 9.3, "centre_eV": -3.46, "lower_mark_eV": -5.0, "upper_mark_eV": -2.2}, "In 5s": {"electrons_per_atom": 1.3, "centre_eV": -5.44, "lower_mark_eV": -7.3, "upper_mark_eV": -1.4}, "In 5p": {"electrons_per_atom": 1.8, "centre_eV": -3.19, "lower_mark_eV": -7.3, "upper_mark_eV": -0.5}, "Sn 5s": {"electrons_per_atom": 1.5, "centre_eV": -7.35, "lower_mark_eV": -9.3, "upper_mark_eV": -1.9}, "Sn 5p": {"electrons_per_atom": 2.4, "centre_eV": -3.13, "lower_mark_eV": -6.0, "upper_mark_eV": -0.5}}, "states_at_the_fermi_level_per_eV_per_atom": 0.44, "mean_states_per_eV_per_atom_in_ranges_from_the_fermi_level": {"−1.5 to 0 eV": 0.37, "−0.3 to 0 eV": 0.4, "0 to 0.3 eV": 0.45, "0 to 1.5 eV": 0.36}, "shares_at_the_fermi_level_percent": {"Sn 5p": 44, "Pd 4d": 26, "In 5p": 16, "Sn 5s": 5, "In 5s": 3, "the rest": 6}, "states_at_the_fermi_level_per_eV_per_atom_of_its_element": {"Pd 4d": 0.23, "In 5s": 0.078, "In 5p": 0.42, "Sn 5s": 0.07, "Sn 5p": 0.57}}, "ground_state": {"method": "r²SCAN", "program": "our DFT code", "energy_above_hull_meV_per_atom": 31, "magnetic_order": "none"}, "notes_on_the_results": {"notes": ["Within 1.5 eV of the Fermi level the density of states, per eV and atom and averaged over about 0.1 eV, is highest (0.47) at +0.35 eV. Within 1.5 eV of the Fermi level it is lowest (0.26) at +1.00 eV."]}, "run_times": {"this_property": ["Our DFT code, r²SCAN single point with density of states (12 atoms, 252 k-points, 1,452-point k-mesh for the density of states): 47 s on 16 vCPUs (AMD EPYC)."]}}